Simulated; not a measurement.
{"title": "First ligand exchange, on α-cristobalite SiO₂(101) with 4.9 single silanols per nm²: Al(acac)₃ binds at O–H and loses acac as Hacac", "sort": "first ligand exchange", "process": "Steps of this sort occur in a precursor's half-cycle of atomic layer deposition. These molecules and this surface are one of many combinations that were calculated for comparison, and need not be a working process.", "equation": "O–H* + Al(acac)₃ → O–Al(acac)₂* + Hacac", "notation": "A star marks what is bound to the surface. acac is acetylacetonato.", "surface": "α-cristobalite SiO₂(101) with 4.9 single silanols per nm²", "molecules": ["Al(acac)₃, tris(acetylacetonato)aluminium", "Hacac, acetylacetone (enol)"], "series": [{"series": "on several surfaces: Al(acac)₃ binds at X–H and loses acac as Hacac", "what_changes": "the surface", "here": "α-cristobalite SiO₂(101) with 4.9 single silanols per nm²"}, {"series": "on α-cristobalite SiO₂(101) with 4.9 single silanols per nm²: M(acac)₃ binds at O–H and loses acac as Hacac", "what_changes": "the central atom M", "here": "Al"}, {"series": "on α-cristobalite SiO₂(101) with 4.9 single silanols per nm²: AlL₃ binds at O–H and loses L as HL", "what_changes": "the ligand L", "here": "acac"}], "method": {"slab": "The slab was cut from the bulk crystal, with two sheets of tetrahedra. Its lowest layers are held at the bulk's places, and their cut bonds are capped with H. Its top was annealed with the learned potential PET-MAD-S 1.6, and r²SCAN+rVV10 then chose among several forms. The cell has r²SCAN+rVV10's own lattice constants. For this record DFT relaxed all but the 40 held atoms of the slab's 112 (Si₃₂H₁₆O₆₄), in a periodic cell of 12.86 by 12.86 Å at 99° (1.63 nm²) that is 27.5 Å high. Any DFT that went into making the slab beforehand, as for its lattice constants, was done in our DFT code, another plane-wave PAW code.", "dft": "Plane-wave PAW DFT in VASP 6.6.1, with a cutoff of 500 eV, the Γ point alone, Gaussian smearing of 0.01 eV and a dipole correction. Each gas is one molecule in a box, at the same cutoff. The PAW datasets are VASP's Al, C_GW_new, H_GW, O_GW_new and Si, whose projectors are applied in real space on slabs. Structures were converged on r²SCAN+rVV10's own forces, to 0.03 eV/Å unless a doubt says otherwise, by our optimiser, in which a learned potential only chooses the next point. Each energy is then a single point from a fresh start, with its total moment held at a whole number. Where a closed shell on a slab had orbitals that polarise easily, or a narrow gap, a start with opposed moments was tried too, and a triplet if that won, if the gap was narrow or, in r²SCAN+rVV10, if one atom had filled and empty levels close together. A molecule with a small gap was tried at other total moments. Other methods began from r²SCAN+rVV10's moments, and on a slab kept an open shell's total. The lowest state is given, and that search can miss a lower one. The values in HSE06-D3(BJ), rev-vdW-DF2 and RPBE are such single points on r²SCAN+rVV10's structures, and not those methods' own minima or saddles. RPBE has no dispersion term, so can put a state that dispersion binds, as it does a large adsorbed molecule, far too high. Short launches in RPBE start each run, seed its spins, and print the charges of r²SCAN+rVV10's orbitals, which they then hold still. Their energies and forces, of which VASP can warn, aren't used.", "search": "Paths were searched with the potential PET-MAD (PET-MAD-S 1.6, learned from r²SCAN without spin), with D3(BJ) added. From 16 choices of reacting atoms it relaxed 243 poses with the bonds half made, tried to climb from 33 of them to saddles, and drove the bonds from 20 other starts, and found 29 paths, repeats included. The choices were of these sorts: at an OH bonded to one Si, with that group's own hydrogen; at an OH bonded to one Si, with the proton of a neighbour, an OH bonded to one Si; at an OH bonded to one Si, with that group's own hydrogen, from a start that also touches an OH bonded to one Si. A second learned potential made 176 further searches for saddles and relaxed 200 poses of the adsorbed gas. 5 of the lowest paths were then tried in DFT. The record gives one that runs downhill from the gas if there is one, and otherwise the lowest, preferring those without side reactions. A lower path, or another reaction altogether, may exist. Any barrier between the gas and the path's start wasn't searched for in DFT.", "clusters": "A value “on a cluster” is the slab's in HSE06-D3(BJ), plus the named method's less HSE06-D3(BJ)'s on C15H25AlO7Si, which is cut from each structure around the reacting atoms, with H on its 3 cut bonds. A gas is its own cluster. Those runs are PySCF's, all-electron and scalar-relativistic (X2C), with density fitting and no counterpoise correction. The functionals are in x2c-TZVPPall with added diffuse functions, and the VV10 and rVV10 terms are evaluated on densities that were converged without them. Whatever the cluster leaves out, such as most of a molecule's binding by dispersion, stays the hybrid's. As a test of the cut, the change from r²SCAN+rVV10 to HSE06-D3(BJ) in the reaction energy differs by 0.11 eV between cluster and slab, or 18% of that value. In six other cases, ωB97M-V's values on a cluster lay a mean 0.07 eV (6%) from its values on the whole slab in our DFT code, mostly binding more, and 0.19 eV (25%) for one adsorption."}, "known_errors": ["This sort of step missed our check against measurements. Against 4 measured apparent activation energies, of silanes with silica's OH and of water with Al–CH₃, with zero-point terms added, r²SCAN+rVV10 was off by 0.27 eV on average (31% of their mean size), and too low in 2. On the same structures the error was 0.26 eV (30%) in HSE06-D3(BJ), 0.28 eV (33%) in rev-vdW-DF2, 0.48 eV (56%) in RPBE. Of 5 differences over 0.3 eV between those cases, r²SCAN+rVV10 had the right sign in 3, and was off by 0.45 eV (55%) on average. One reference was measured in supercritical CO₂, and one is our slope through two measured rates. No barrier of a metal precursor, or on a nitride, was checked. As a rough test of energies, one molecule's ligand exchanges in r²SCAN+rVV10 released this share of a whole cycle's measured heat, which includes the film's condensation: 72% for Al₂O₃. These checks, and any counts of repeated searches, are from calculations in our DFT code, another code. On our DFT code's structures for 81 cases, VASP's barriers and energies differed from that code's by a mean 0.016 eV in r²SCAN+rVV10 (1.4% of their mean size), by 0.009 eV or less in HSE06-D3(BJ) and RPBE (under 1%), and by 0.031 eV in rev-vdW-DF2 (3%). In the 38 quickest of 64 cases that were repeated whole, r²SCAN+rVV10's values differed by a median 0.013 eV (1%). But three of those searches ended with another path or site, and had values up to fourfold, or 1.5 eV, apart.", "In 97 random steps of this kind, searched with one potential, a second search with twice the tries found a path more than 0.1 eV lower, or one with no barrier, in 16, where barriers averaged 0.9 eV. Three slower ones hadn't ended, and neither search can find a mechanism that wasn't among its routes.", "In our DFT code, a finer k-mesh moved barriers and reaction energies by under 0.01 eV on average (under 1%), and by 0.17 eV at most.", "Energies are electronic ones, extrapolated to no smearing, with no zero-point, thermal or entropy terms and no spin–orbit coupling. They hold for this slab and coverage, and the slab's size wasn't varied for this case."], "doubts": ["Some of these results are doubtful; see the notes after them."], "reacting_bonds": {"site_and_mechanism": "at an OH bonded to one Si, with that group's own hydrogen", "bonds_to_form": ["H102–O130", "Al113–O98"], "bonds_to_break": ["O98–H102"], "bonds_free_to_break_or_stay": ["Al113–O130", "Al113–O134"]}, "outcome": "No saddle was found, and the barrier is unknown. The path ran downhill, but from a shallow minimum 0.53 eV above the adsorbed complex, and the way there wasn't calculated. So from that complex this path needs at least that much.", "values": [{"quantity": "barrier", "definition": "No saddle was found, in r²SCAN+rVV10. The other methods didn't test that.", "eV": null}, {"quantity": "adsorption energy", "definition": "The energy of the adsorbed complex less that of the reactants apart. It's negative where the gas binds, before it reacts. Only places near the reacting sites were searched.", "eV": {"r²SCAN+rVV10": -1.52, "HSE06-D3(BJ)": -1.53, "rev-vdW-DF2": -1.35, "RPBE": 0.23, "ωB97M-V on a cluster": -1.53}, "agreement": "The slab's 3 methods with dispersion agree on the sign, and span 0.18 eV, or 12% of r²SCAN+rVV10's value. RPBE, without dispersion, has the opposite sign to r²SCAN+rVV10."}, {"quantity": "reaction energy", "definition": "The energy of the products apart less that of the reactants apart. It's negative where the step releases energy. The surface after was relaxed from this path's end, and may not be in its lowest form.", "eV": {"r²SCAN+rVV10": -0.62, "HSE06-D3(BJ)": -0.8, "rev-vdW-DF2": -0.63, "RPBE": 0.22, "ωB97M-V on a cluster": -0.69}, "agreement": "The slab's 3 methods with dispersion agree on the sign, and span 0.18 eV, or 29% of r²SCAN+rVV10's value. RPBE, without dispersion, has the opposite sign to r²SCAN+rVV10."}, {"quantity": "reaction energy before anything leaves", "definition": "The energy of the path's end less that of the reactants apart.", "eV": {"r²SCAN+rVV10": -1.43, "HSE06-D3(BJ)": -1.43, "rev-vdW-DF2": -1.27, "RPBE": 0.77, "ωB97M-V on a cluster": -1.45}, "agreement": "The slab's 3 methods with dispersion agree on the sign, and span 0.16 eV, or 11% of r²SCAN+rVV10's value. RPBE, without dispersion, has the opposite sign to r²SCAN+rVV10."}, {"quantity": "desorption energy of what leaves", "definition": "The energy of the products apart less that of the path's end. It includes the surface's relaxation afterwards, and no barrier to it was searched for.", "eV": {"r²SCAN+rVV10": 0.81, "HSE06-D3(BJ)": 0.62, "rev-vdW-DF2": 0.64, "RPBE": -0.54, "ωB97M-V on a cluster": 0.76}, "agreement": "The slab's 3 methods with dispersion agree on the sign, and span 0.19 eV, or 23% of r²SCAN+rVV10's value. RPBE, without dispersion, has the opposite sign to r²SCAN+rVV10."}], "notes": ["A separate search over sites and conformers found no product of this equation alone that lies more than 0.05 eV below this path's.", "DFT's first path began at -0.99 eV from the reactants apart in r²SCAN+rVV10, had no saddle, and left the barrier unknown. It then tried the proposed paths that have saddles. That gave a path whose saddles and end reach -1.42 eV, and whose last energy, with any further reactions, is -0.62 eV. It was less sound or not clearly better, so this record gives the first. The first's last energy is -0.62 eV.", "HSE06-D3(BJ)'s exact exchange is on VASP's coarser grid (PRECFOCK = Fast). "], "states": {"about": "All of these are r²SCAN+rVV10's, unless a key names another method. An atom's number is its place in the cell, and a bonded neighbour is any atom within about 1.3 times the sum of the covalent radii, which at a saddle can be a mere contact. Energies count from the surface before the step, with any arriving gas far away. Stiff vibrations are the harmonic ones above 1300 cm⁻¹, of the atoms around the reacting bonds alone. A slab's gap and edges are those of the whole thin slab at its k-points, surface states and underside included, so they aren't the material's own. Where a molecule has no bound empty level, its LUMO is a state of its box. The dipole is the whole cell's, and is positive where its positive end is on top. Bader's charges are from VASP's smooth valence density, in basins that critic2 found, and in tests lay up to 0.23 e from those of our DFT code (about 6% of Si's, and 10% of H's). Bader's charges are left out where their basins were doubtful, and on a slab with covalent bonds between like atoms, where their signs can mislead. Hirshfeld's are on another scale, and are usually several times smaller. ", "in_order": [{"state": "the surface before the step", "is": "a minimum", "lengths_Å": {"O98–H102": 0.97}, "stiff_vibrations_per_cm": [3706], "bonded_neighbours_Å": {"O98": "H102 0.97, Si74 1.63", "H102": "O98 0.97"}, "bader_charges_e": {"O98": -1.5, "H102": 0.7}, "hirshfeld_charges_e": {"O98": -0.29, "H102": 0.15}, "gap_eV": {"r²SCAN+rVV10": 6.71, "HSE06-D3(BJ)": 7.75}, "band_edges_from_the_vacuum_eV": {"r²SCAN+rVV10": {"highest_filled": -8.31, "lowest_empty": -1.6}, "HSE06-D3(BJ)": {"highest_filled": -9.2, "lowest_empty": -1.44}}, "dipole_e_Å": -0.1}, {"state": "the arriving gas", "is": "a molecule of AlC₁₅H₂₁O₆", "lengths_Å": {"Al113–O130": 1.88, "Al113–O134": 1.88}, "stiff_vibrations_per_cm": [1453, 1583], "bonded_neighbours_Å": {"Al113": "O116 1.88, O120 1.88, O134 1.88, O148 1.88, O144 1.88, O130 1.88", "O130": "C129 1.27, Al113 1.88", "O134": "C132 1.27, Al113 1.88"}, "hirshfeld_charges_e": {"Al113": 0.42, "O130": -0.21, "O134": -0.21}, "homo_lumo_gap_eV": {"r²SCAN+rVV10": 3.58, "HSE06-D3(BJ)": 4.42}}, {"state": "the adsorbed complex", "is": "a minimum off the path, the lowest that was found with the gas whole, which may lie at another site", "energy_eV": -1.52, "lengths_Å": {"Al113–O130": 1.91, "Al113–O134": 1.88, "O130–H102": 1.73, "O120–H109": 1.86}, "stiff_vibrations_per_cm": [1402, 1553, 3341], "bonded_neighbours_Å": {"H102": "O98 0.98", "H109": "O105 0.98", "Al113": "O116 1.86, O148 1.87, O144 1.88, O134 1.88, O120 1.90, O130 1.91", "O120": "C118 1.29, Al113 1.90", "O130": "C129 1.29, Al113 1.91", "O134": "C132 1.27, Al113 1.88"}, "hirshfeld_charges_e": {"H102": 0.12, "H109": 0.12, "Al113": 0.43, "O120": -0.18, "O130": -0.18, "O134": -0.2}, "gap_eV": {"r²SCAN+rVV10": 3.53, "HSE06-D3(BJ)": 4.37}, "dipole_e_Å": 0.66}, {"state": "the path's start", "is": "a minimum", "energy_eV": -1.0, "lengths_Å": {"H102–O130": 1.36, "Al113–O98": 1.96, "O98–H102": 1.1, "Al113–O130": 3.38, "Al113–O134": 1.89}}, {"state": "the path's end", "is": "a minimum", "energy_eV": -1.43, "lengths_Å": {"H102–O130": 0.99, "Al113–O98": 1.79, "O98–H102": 3.32, "Al113–O130": 3.9, "Al113–O134": 1.97}, "stiff_vibrations_per_cm": [1377, 1430, 1543, 3300], "bonded_neighbours_Å": {"O98": "Si74 1.58, Al113 1.79", "H102": "O130 0.99", "Al113": "O98 1.79, O144 1.87, O148 1.88, O120 1.90, O116 1.92, O134 1.97", "O130": "H102 0.99, C129 1.31", "O134": "C132 1.27, Al113 1.97"}, "bader_charges_e": {"O98": -1.61, "H102": 0.71, "Al113": 2.53, "O130": -1.23, "O134": -1.3}, "hirshfeld_charges_e": {"O98": -0.38, "H102": 0.13, "Al113": 0.43, "O130": -0.11, "O134": -0.17}, "gap_eV": {"r²SCAN+rVV10": 2.87, "HSE06-D3(BJ)": 3.71}, "dipole_e_Å": 1.18}, {"state": "the surface after the step", "is": "a minimum", "lengths_Å": {"Al113–O98": 1.74}, "bonded_neighbours_Å": {"O98": "Si74 1.60, Al113 1.74", "Al113": "O98 1.74, O148 1.81, O116 1.82, O144 1.85, O120 1.92"}, "hirshfeld_charges_e": {"O98": -0.37, "Al113": 0.5}, "gap_eV": {"r²SCAN+rVV10": 3.44, "HSE06-D3(BJ)": 4.29}, "band_edges_from_the_vacuum_eV": {"r²SCAN+rVV10": {"highest_filled": -5.93, "lowest_empty": -2.49}, "HSE06-D3(BJ)": {"highest_filled": -6.41, "lowest_empty": -2.12}}, "dipole_e_Å": 0.74}, {"state": "the leaving gas", "is": "a molecule of C₅H₈O₂", "lengths_Å": {"H102–O130": 1.04}, "stiff_vibrations_per_cm": [1332, 1546, 1634, 2516], "bonded_neighbours_Å": {"H102": "O130 1.04", "O130": "H102 1.04, C129 1.31", "O134": "C132 1.26"}, "hirshfeld_charges_e": {"H102": 0.11, "O130": -0.17, "O134": -0.23}, "homo_lumo_gap_eV": {"r²SCAN+rVV10": 4.01, "HSE06-D3(BJ)": 4.88}}]}, "structures": {"about": "Positions in Å of the reacting groups and the atoms that hold them, with the vacuum along +z. The slab is periodic in its plane, so two bonded atoms may be printed a cell apart. The minima and saddles are r²SCAN+rVV10's.", "the path's start": "Si74 1.21 10.60 12.48; O98 1.61 10.74 14.07; H102 2.09 9.80 14.37; Al113 1.37 11.43 15.89; C114 1.73 13.03 19.74; C115 1.92 12.90 18.26; O116 1.24 12.01 17.68; C117 2.82 13.75 17.58; C118 2.91 13.80 16.19; C119 3.89 14.72 15.54; O120 2.17 13.08 15.41; H121 0.69 13.30 19.93; H122 2.39 13.79 20.18; H123 1.91 12.06 20.21; H124 3.42 14.44 18.16; H125 4.74 14.12 15.20; H126 3.46 15.19 14.66; H127 4.25 15.48 16.23; C128 3.07 6.44 15.52; C129 3.04 7.94 15.55; O130 2.50 8.52 14.58; C131 3.67 8.58 16.66; C132 3.73 9.94 16.88; C133 4.56 10.47 18.01; O134 3.14 10.84 16.16; H135 2.68 6.07 14.57; H136 4.08 6.07 15.68; H137 2.44 6.05 16.33; H138 4.19 7.93 17.35; H139 5.11 9.69 18.54; H140 5.27 11.20 17.61; H141 3.92 11.01 18.71; C142 -0.56 7.81 16.43; C143 -0.43 9.28 16.23; O144 0.75 9.76 16.39; C145 -1.53 10.06 15.91; C146 -1.45 11.44 15.68; C147 -2.72 12.22 15.58; O148 -0.35 12.08 15.55; H149 -0.13 7.53 17.40; H150 -1.59 7.47 16.35; H151 0.04 7.30 15.66; H152 -2.51 9.60 15.86; H153 -3.46 11.82 16.28; H154 -3.15 12.12 14.58; H155 -2.54 13.28 15.77", "the path's end": "Si74 1.25 10.64 12.46; O98 1.50 11.33 13.87; H102 2.07 8.41 15.35; Al113 1.13 11.16 15.61; C114 0.54 11.46 19.77; C115 1.04 11.85 18.41; O116 0.95 10.96 17.51; C117 1.60 13.12 18.20; C118 2.12 13.51 16.97; C119 2.82 14.82 16.82; O120 2.06 12.79 15.91; H121 -0.52 11.22 19.70; H122 0.69 12.24 20.52; H123 1.05 10.54 20.09; H124 1.67 13.80 19.04; H125 3.81 14.65 16.38; H126 2.27 15.45 16.12; H127 2.93 15.34 17.77; C128 3.94 5.93 16.13; C129 3.44 7.33 16.09; O130 2.37 7.47 15.35; C131 4.05 8.37 16.77; C132 3.65 9.71 16.63; C133 4.36 10.79 17.38; O134 2.72 10.03 15.82; H135 4.22 5.63 15.11; H136 4.80 5.83 16.78; H137 3.14 5.26 16.44; H138 4.91 8.14 17.38; H139 5.13 10.39 18.04; H140 4.82 11.47 16.65; H141 3.64 11.37 17.95; C142 -1.31 7.78 15.74; C143 -0.93 9.22 15.76; O144 0.28 9.49 15.44; C145 -1.88 10.19 16.09; C146 -1.65 11.56 15.94; C147 -2.79 12.50 16.15; O148 -0.52 12.07 15.61; H149 -2.05 7.55 16.51; H150 -1.78 7.56 14.78; H151 -0.43 7.14 15.85; H152 -2.88 9.86 16.32; H153 -3.52 12.10 16.86; H154 -3.31 12.66 15.19; H155 -2.42 13.48 16.48"}, "notes_on_the_results": {"doubts": ["The path starts where Al113–O130 parted already. No path up to there was converged, so a higher saddle may come first."]}, "run_times": ["search for the step's paths with the learned potential PET-MAD and D3(BJ) (155 atoms): 9,194 s on 16 vCPUs (Intel Xeon).", "first guesses at the step's saddles with the learned potential PET-MAD and D3(BJ) (155 atoms): 886 s on 16 vCPUs (AMD EPYC).", "searches for saddles and their ends with a learned potential, and not DFT, 3 runs (155 atoms): 52 to 341 s each on one shared H100.", "relaxations with a learned potential, and not DFT, 2 runs (140 to 155 atoms): 61 to 89 s each on one shared H100.", "checks of the proposed structures with the learned potential PET-MAD and D3(BJ), 2 runs (155 atoms): 184 to 698 s each on 8 vCPUs (AMD EPYC).", "search for the lowest product with the learned potential PET-MAD and D3(BJ) (155 atoms): 1,562 s on 16 vCPUs (AMD EPYC).", "single points of a molecule or a capped cluster in HSE06-D3(BJ), ωB97M-V, r²SCAN+rVV10, in a triple-zeta basis, in PySCF, 2 runs (6 to 15 atoms): 32 to 81 s each on 8 vCPUs (AMD EPYC, Intel Xeon).", "single points of a molecule or a capped cluster in HSE06-D3(BJ), ωB97M-V, r²SCAN+rVV10, in a triple-zeta basis, in PySCF, 3 runs (43 to 49 atoms): 395 to 675 s each on 32 vCPUs (AMD EPYC).", "single points of a molecule or a capped cluster in HSE06-D3(BJ), ωB97M-V, r²SCAN+rVV10, in a triple-zeta basis, in PySCF (34 atoms): 303 s on 16 vCPUs (AMD EPYC)."]}